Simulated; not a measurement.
{"title": "HBr splitting its H–Br bond, from starts over AlBr and O, on bare α-Al₂O₃(1-102) (after 1 HBr)", "sort": "a cation's further halogenation", "process": "chemical etching, by neutral molecules or atoms in a vacuum, with no ions, light or solvent", "equation": "*AlBr + HBr(g) → *AlBr–Br + H (on 1 O), where Br153 is shared with Al134", "notation": "A star marks an atom that is bound to the rest of the solid, a dot a dangling bond, and (g) one molecule or atom in the gas. A cation is written with every halogen that touches it, shared ones included, and without its other anions, so that isn't its valence.", "surface": "bare α-Al₂O₃(1-102). The surface had already been through *Al + *O + HBr(g) → *Al–Br + *O–H. Each earlier step gave the lowest such product that a search found, whatever its barrier.", "molecules": ["HBr, hydrogen bromide"], "series": [{"series": "A molecule parts over two of the surface's atoms (the etchant: HBr; the proton's relay: none; the earlier steps: 1 × HBr on one cation; the atoms to which its halves are drawn: a cation and O)", "what_changes": "the surface and its site", "here": "bare α-Al₂O₃(1-102); Al and O"}, {"series": "A molecule parts over two of the surface's atoms (the etchant: HBr; the proton's relay: none; the surface: bare α-Al₂O₃(1-102); the atoms to which its halves are drawn: Al and O; the earlier steps' gas: HBr)", "what_changes": "the number of earlier steps on that atom", "here": "1"}, {"series": "A molecule parts over two of the surface's atoms (the etchant: HX; the proton's relay: none; the surface: bare α-Al₂O₃(1-102); the earlier steps: 1 × HX on one Al; the atoms to which its halves are drawn: Al and O)", "what_changes": "the halogen X", "here": "Br"}], "method": {"slab": "The slab was cut from the bulk crystal, with 3 layers of five planes, of which the lowest is held. Its back is bare and relaxed. For this record DFT relaxed all but the 50 held atoms of the slab's 152 (Al₆₀HO₉₀Br), in a periodic cell of 10.80 by 11.29 Å at 87° (1.22 nm²) that is 25 Å high. The cell's sides and the held atoms' places were set beforehand, with our DFT code, another plane-wave PAW code.", "dft": "Plane-wave PAW DFT in VASP 6.6.1, with a cutoff of 500 eV, the Γ point alone, Gaussian smearing of 0.01 eV and a dipole correction. Each gas is one molecule in a box, at the same cutoff. The PAW datasets are VASP's Al, Br_GW, H_GW and O_GW_new, whose projectors are applied in real space on slabs. Structures were converged on r²SCAN+rVV10's own forces, to 0.03 eV/Å unless a doubt says otherwise, by our optimiser, in which a learned potential only chooses the next point. Each energy is then a single point from a fresh start, with its total moment held at a whole number. Where a closed shell on a slab had orbitals that polarise easily, or a narrow gap, a start with opposed moments was tried too, and a triplet if that won, if the gap was narrow or, in r²SCAN+rVV10, if one atom had filled and empty levels close together. A molecule with a small gap was tried at other total moments. Other methods began from r²SCAN+rVV10's moments, and on a slab kept an open shell's total. The lowest state is given, and that search can miss a lower one. The values in HSE06-D3(BJ), rev-vdW-DF2 and RPBE are such single points on r²SCAN+rVV10's structures, and not those methods' own minima or saddles. RPBE has no dispersion term, so can put a state that dispersion binds, as it does a large adsorbed molecule, far too high. Short launches in RPBE start each run, seed its spins, and print the charges of r²SCAN+rVV10's orbitals, which they then hold still. Their energies and forces, of which VASP can warn, aren't used. HSE06's exact exchange is on VASP's coarser grid (PRECFOCK = Fast), which by an estimate puts about 1% of such cases off by 0.02 to 0.05 eV, or over 10% of a small value.", "search": "Paths were searched with the potential PET-MAD (PET-MAD-S 1.6, learned from r²SCAN without spin), with D3(BJ) added. From 6 choices of reacting atoms it relaxed 240 poses with the bonds half made, tried to climb from 7 of them to saddles, and drove the bonds from 78 other starts, and found 0 paths. The choices were of these sorts: over two bonded atoms; over two atoms that aren't bonded. 2 of the lowest paths were then tried in DFT. A path, or another reaction altogether, may exist. Beside those counts, a second search from 25 new starts, with another learned potential, offered DFT two further paths. DFT also relaxed an adsorbed form that an earlier search had met on this surface, for this step or another. That gave the adsorbed complex.", "zero_point_terms": "They are harmonic, from the vibrations of 11 atoms at and around the reacting bonds, with all the others held. DFT's are from central differences of 0.03 Å, which soften the turning of an X–H, so that a free H₂'s or HF's reads up to about 200i cm⁻¹. "}, "known_errors": ["This sort of step hasn't been checked against measurements. Where 17 saddles from the same search were set against experiments, mostly for small molecules on silicon and metals, r²SCAN+rVV10's energy from the gas was off by 0.38 eV on average (70% of their mean size), and too low in 16. These checks, and any counts of repeated searches, are from calculations in our DFT code, another code. The quickest 26 of 28 steps that were searched afresh in both codes had the same sort of outcome, though in one a search found only a part of the path. Their r²SCAN+rVV10 barriers and other energies differed by a mean 0.018 eV (under 2%), and by at most 0.05 eV but for two reaction energies (0.13 and 0.28 eV), whose searches probably found different products. The other 2 weren't compared.", "In a random 44 steps with a whole barrier, a harder search from another seed moved that by a mean 0.04 eV (3%), and lowered no highest saddle by over 0.05 eV, but in two it found only a barrier 0.3 or 0.5 eV (5 or 48%) higher. Of eight with a partial or stray path, it lowered one by 1.05 eV (75% of those barriers' mean). Of 11 with no barrier, it gave a saddle in one. ", "Energies are electronic ones, extrapolated to no smearing, with no zero-point, thermal or entropy terms and no spin–orbit coupling. They hold for this slab and coverage, and the slab's size wasn't varied for this case.", "A surface that earlier steps prepared may not be in its lowest form. "], "reacting_bonds": {"mechanism_searched": "The molecule's Br goes to Al. Its H is drawn towards O, but may end elsewhere.", "where_the_product's_search_began": "over two bonded atoms", "bonds_to_form": ["Al131–Br153"], "bonds_to_break": ["Br153–H154"], "pairs_that_the_search_drew_together": ["O146–H154"], "bonds_free_to_break_or_stay": ["Al131–O146"]}, "outcome": "No path for this step was found, so the barrier is unknown. The search ended thus: “A fragment took another site first.” The product is the lowest that a separate search with the potential found, relaxed by DFT. That was the first search's, and a lower one was then found. The lowest product found is another form of *AlBr–Br + H (on 1 O).", "values": [{"quantity": "barrier", "definition": "No path was found.", "eV": null}, {"quantity": "adsorption energy", "definition": "The energy of the adsorbed complex less that of the reactants apart. It's negative where the gas binds, before it reacts. Only places near the reacting sites were searched.", "eV": {"r²SCAN+rVV10": -0.85, "HSE06-D3(BJ)": -0.88, "rev-vdW-DF2": -0.77, "RPBE": -0.2}, "agreement": "The slab's 3 methods with dispersion agree on the sign, and span 0.11 eV, or 13% of r²SCAN+rVV10's value. RPBE, without dispersion, has the same sign as r²SCAN+rVV10.", "zero_point_term_to_add_eV": {"r²SCAN+rVV10": 0.02}}, {"quantity": "reaction energy", "definition": "The energy of the surface after the step less that of the reactants apart. It's negative where the step releases energy.", "eV": {"r²SCAN+rVV10": -0.59, "HSE06-D3(BJ)": -0.66, "rev-vdW-DF2": -0.5, "RPBE": -0.6}, "agreement": "The slab's 3 methods with dispersion agree on the sign, and span 0.16 eV, or 27% of r²SCAN+rVV10's value. RPBE, without dispersion, has the same sign as r²SCAN+rVV10.", "zero_point_term_to_add_eV": {"r²SCAN+rVV10": 0.17}}, {"quantity": "reaction energy to the lowest product found", "definition": "The energy of the same bond's splitting, to the lowest product found, which DFT met as it tried other paths and adsorbed forms, and relaxed again. No path to that product was calculated. This case's series take this value. Its route or site: over two atoms that aren't bonded. In it Al131 is bonded to O141, O146, Br151 and Br153; O147 is bonded to H154, Al136, Al132 and Al117; Br153 is bonded to Al131 and Al140; H154 is bonded to O147. The lowest product also has O101–Al131, O121–Al131 and O126–Al131 parted, which its energy includes.", "eV": {"r²SCAN+rVV10": -1.05, "HSE06-D3(BJ)": -1.12, "rev-vdW-DF2": -0.89, "RPBE": -0.67}, "agreement": "The slab's 3 methods with dispersion agree on the sign, and span 0.23 eV, or 22% of r²SCAN+rVV10's value. RPBE, without dispersion, has the same sign as r²SCAN+rVV10."}], "states": {"about": "All of these are r²SCAN+rVV10's, unless a key names another method. An atom's number is its place in the cell, and a bonded neighbour is any atom within about 1.3 times the sum of the covalent radii, which at a saddle can be a mere contact. Energies count from the surface before the step, with any arriving gas far away. Stiff vibrations are the harmonic ones above 1300 cm⁻¹, of the atoms around the reacting bonds alone. A slab's gap and edges are those of the whole thin slab at its k-points, surface states and underside included, so they aren't the material's own. Where a molecule has no bound empty level, its LUMO is a state of its box. The dipole is the whole cell's, and is positive where its positive end is on top. Bader's charges are from VASP's smooth valence density, in basins that critic2 found, and in tests lay up to 0.23 e from those of our DFT code (about 6% of Si's, and 10% of H's). ", "in_order": [{"state": "the surface before the step", "is": "a minimum", "lengths_Å": {"Al131–O146": 1.83}, "bonded_neighbours_Å": {"Al131": "O141 1.78, O146 1.83, O121 2.02, O126 2.08, O101 2.16, Br151 2.41", "O146": "Al140 1.75, Al131 1.83, Al116 1.89"}, "bader_charges_e": {"Al131": 2.48, "O146": -1.65}, "gap_eV": {"r²SCAN+rVV10": 4.67, "HSE06-D3(BJ)": 5.42}, "band_edges_from_the_vacuum_eV": {"r²SCAN+rVV10": {"highest_filled": -6.98, "lowest_empty": -2.32}, "HSE06-D3(BJ)": {"highest_filled": -7.56, "lowest_empty": -2.14}}, "dipole_e_Å": -0.37}, {"state": "the arriving gas", "is": "a molecule of HBr", "lengths_Å": {"Br153–H154": 1.42}, "stiff_vibrations_per_cm": [2650], "bonded_neighbours_Å": {"Br153": "H154 1.42", "H154": "Br153 1.42"}, "bader_charges_e": {"Br153": -0.13, "H154": 0.13}, "homo_lumo_gap_eV": {"r²SCAN+rVV10": 6.77, "HSE06-D3(BJ)": 7.31}}, {"state": "the adsorbed complex", "is": "a minimum off the path, the lowest that was found with the gas whole, which may lie at another site", "energy_eV": -0.85, "lengths_Å": {"Br153–H154": 1.61, "Br153–Al138": 2.55, "H154–Br151": 1.79}, "bonded_neighbours_Å": {"Al138": "O149 1.78, O127 1.86, O108 1.97, O121 1.98, O143 2.01, Br153 2.55", "Br151": "H154 1.79, Al131 2.53", "Br153": "H154 1.61, Al138 2.55", "H154": "Br153 1.61, Br151 1.79"}, "bader_charges_e": {"Al138": 2.49, "Br151": -0.59, "Br153": -0.47, "H154": 0.27, "sum over the atoms from the gas": -0.19}, "gap_eV": {"r²SCAN+rVV10": 4.74, "HSE06-D3(BJ)": 5.7}, "dipole_e_Å": -0.22, "other_bonds_since_the_reactants": "Al138–Br153 and Br151–H154 formed"}, {"state": "the surface after the step", "is": "a minimum", "energy_eV": -0.59, "lengths_Å": {"Al131–Br153": 2.37, "Br153–H154": 3.93, "O146–H154": 0.96, "Al131–O146": 1.82}, "stiff_vibrations_per_cm": [3776], "bonded_neighbours_Å": {"Al131": "O141 1.69, O146 1.82, Br151 2.27, Br153 2.37", "O146": "H154 0.96, Al131 1.82, Al140 1.83", "Br153": "Al131 2.37, Al134 2.66", "H154": "O146 0.96"}, "bader_charges_e": {"Al131": 2.41, "O146": -1.53, "Br153": -0.8, "H154": 0.68, "sum over the atoms from the gas": -0.11}, "gap_eV": {"r²SCAN+rVV10": 4.69, "HSE06-D3(BJ)": 5.69}, "band_edges_from_the_vacuum_eV": {"r²SCAN+rVV10": {"highest_filled": -6.77, "lowest_empty": -2.08}, "HSE06-D3(BJ)": {"highest_filled": -7.6, "lowest_empty": -1.91}}, "dipole_e_Å": -0.12, "other_bonds_since_the_reactants": "Al134–Br153 formed, and O101–Al131, Al116–O146, O121–Al131 and O126–Al131 parted"}]}, "structures": {"about": "Positions in Å of the reacting groups and the atoms that hold them, with the vacuum along +z. The minima and saddles are r²SCAN+rVV10's. The slab is periodic in its plane, so two bonded atoms may be printed a cell apart.", "the surface before the step": "O101 2.40 0.92 12.88; Al116 2.19 -0.95 13.33; O121 4.78 1.77 14.08; O126 3.99 -0.73 14.08; Al131 3.12 0.97 14.92; Al134 -1.09 3.25 14.58; Al140 0.00 -0.27 14.59; O141 2.19 2.49 14.99; O146 1.71 -0.19 14.99; Br151 4.12 0.66 17.08", "the surface after the step": "O101 2.31 0.83 12.86; Al116 2.28 -0.97 13.21; O121 4.90 1.82 14.05; O126 3.91 -0.82 14.09; Al131 1.71 1.69 16.45; Al134 -1.05 3.26 14.73; Al140 -0.19 -0.26 14.60; O141 2.14 2.56 15.07; O146 1.03 0.09 15.92; Br151 3.24 1.14 18.04; Br153 -0.17 2.91 17.21; H154 1.23 -0.68 16.46"}, "run_times": ["search for the lowest product with the learned potential PET-MAD and D3(BJ), 2 runs (152 to 154 atoms): 420 to 518 s each on 16 vCPUs (AMD EPYC).", "r²SCAN+rVV10 relaxation in VASP, with the learned potential PET-MAD choosing the steps, 11 runs (150 to 154 atoms): 260 to 2,628 s each on 32 vCPUs (AMD EPYC, Intel Xeon).", "r²SCAN+rVV10 single point in VASP, after a rough start in RPBE, 11 runs (150 to 154 atoms): 217 to 430 s each on 32 vCPUs (AMD EPYC, Intel Xeon).", "r²SCAN+rVV10 relaxation of a molecule in VASP, with the learned potential PET-MAD choosing the steps (2 atoms): 61 s on 8 vCPUs (AMD EPYC).", "r²SCAN+rVV10 single point of a molecule in VASP, after a rough start in RPBE (2 atoms): 95 s on 8 vCPUs (AMD EPYC).", "relaxations with the learned potential PET-MAD and D3(BJ) (152 atoms): 343 s on 8 vCPUs (AMD EPYC).", "search for the step's paths with the learned potential PET-MAD and D3(BJ), 2 runs (154 atoms): 4,691 to 8,321 s each on 16 vCPUs (AMD EPYC, Intel Xeon).", "starts for a second search with the learned potential PET-MAD and D3(BJ), 2 runs (154 atoms): 303 to 523 s each on 8 vCPUs (AMD EPYC, Intel Xeon).", "searches for saddles and their ends with a learned potential, and not DFT, 2 runs (154 atoms): 50 to 90 s each on one shared H100.", "single points on a second search's paths with the learned potential PET-MAD and D3(BJ), 2 runs (154 atoms): 129 to 139 s each on 4 vCPUs (AMD EPYC, Intel Xeon).", "r²SCAN+rVV10 search for saddles and their ends in VASP, with the learned potential PET-MAD choosing the steps, 2 runs (154 atoms): 7,490 to 7,603 s each on 32 vCPUs (AMD EPYC, Intel Xeon).", "rev-vdW-DF2 single point in VASP, after a rough start in RPBE, 4 runs (152 to 154 atoms): 225 to 272 s each on 16 vCPUs (AMD EPYC, Intel Xeon).", "RPBE single point in VASP, after a rough start in RPBE, 4 runs (152 to 154 atoms): 198 to 272 s each on 16 vCPUs (AMD EPYC, Intel Xeon).", "HSE06-D3(BJ) single point in VASP, after a rough start in RPBE, 4 runs (152 to 154 atoms): 426 to 676 s each on 32 vCPUs (AMD EPYC, Intel Xeon).", "rev-vdW-DF2 single point of a molecule in VASP, after a rough start in RPBE (2 atoms): 32 s on 8 vCPUs (AMD EPYC).", "RPBE single point of a molecule in VASP, after a rough start in RPBE (2 atoms): 15 s on 8 vCPUs (AMD EPYC).", "HSE06-D3(BJ) single point of a molecule in VASP, after a rough start in RPBE (2 atoms): 23 s on 8 vCPUs (AMD EPYC).", "r²SCAN+rVV10 force constants by finite differences in VASP, 3 runs (152 to 154 atoms): 4,521 to 6,527 s each on 32 vCPUs (Intel Xeon).", "r²SCAN+rVV10 force constants by finite differences in VASP (2 atoms): 238 s on 8 vCPUs (AMD EPYC)."]}